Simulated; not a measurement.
{"material": "amorphous Si₈₆Ca₈B₆ oxynitride with 35% N", "nominal_atomic_percent": {"B": 2.3, "Ca": 3.07, "N": 21.58, "O": 40.08, "Si": 32.97}, "how_its_cells_were_made": "The learned potential PET-MAD-S 1.6 cooled 6 melts of about 100 atoms (starting temperature 4000 to 4500 K) at 110 to 120 K/ps, with its pressure corrected to DFT's, to 45% of their starting temperature, and then to 300 K in a few ps. VASP, in r²SCAN+rVV10 without spin, then relaxed each glass's atoms and volume at 0 K. Springs kept the hot anions from pairing. So fast a quench leaves more disorder than a real glass has, and the composition may really crystallise or unmix.", "cell": "Number 3 of 6. One cell's values scatter about the glass's.", "atoms_in_the_cell": {"B": 2, "Ca": 3, "N": 22, "O": 39, "Si": 33}, "structure": {"method": "A learned potential's quench, last relaxed in r²SCAN+rVV10 by our DFT code.", "cubic_cell_side_angstrom": 10.596, "positions_angstrom": {"B": [[5.46, 2.51, 8.56], [5.83, 4.64, 0.1]], "Ca": [[2.86, 3.62, 9.91], [0.47, 7.54, 9.24], [10.06, 8.52, 2.08]], "N": [[8.73, 1.6, 10.4], [2.11, 0.28, 1.04], [2.38, 2.81, 7.78], [2.02, 7.51, 7.29], [1.47, 9.68, 5.76], [6.65, 2.71, 5.21], [0.76, 1.0, 9.3], [4.21, 9.69, 0.16], [3.31, 7.11, 4.51], [6.77, 0.26, 10.51], [7.98, 6.88, 1.44], [7.29, 1.78, 2.49], [5.3, 3.45, 2.99], [3.98, 9.43, 3.05], [6.4, 5.56, 9.65], [6.87, 2.1, 8.13], [4.88, 3.89, 7.91], [4.68, 1.83, 9.47], [1.61, 1.01, 3.53], [5.82, 7.64, 0.6], [0.67, 6.79, 5.38], [2.64, 3.0, 1.57]], "O": [[3.93, 2.93, 5.47], [0.23, 2.13, 1.22], [8.93, 5.51, 5.47], [8.03, 7.23, 7.08], [6.7, 3.74, 0.64], [9.7, 1.95, 4.05], [0.39, 1.65, 6.43], [8.98, 2.99, 6.45], [3.45, 5.14, 3.02], [10.43, 3.28, 9.3], [2.85, 5.12, 6.38], [6.77, 9.13, 7.54], [0.32, 4.06, 4.91], [5.47, 0.49, 4.28], [3.2, 7.5, 1.54], [4.28, 9.05, 7.49], [8.2, 7.88, 9.48], [4.73, 1.04, 1.51], [7.98, 4.4, 2.71], [7.26, 4.69, 7.19], [9.56, 5.51, 8.31], [10.14, 9.82, 4.01], [6.66, 8.98, 2.95], [5.24, 5.11, 5.08], [9.45, 5.01, 0.46], [3.63, 7.37, 9.49], [5.57, 8.56, 5.26], [10.01, 5.94, 3.05], [5.43, 6.71, 7.29], [5.68, 6.6, 3.09], [2.1, 9.41, 9.03], [1.12, 5.5, 9.83], [8.91, 10.58, 2.05], [4.55, 4.67, 0.61], [10.02, 8.55, 7.43], [8.59, 10.34, 8.41], [0.24, 9.17, 0.12], [1.47, 8.73, 3.15], [7.93, 0.29, 4.63]], "Si": [[6.81, 3.37, 2.22], [7.87, 0.88, 1.11], [8.33, 8.71, 7.96], [4.46, 5.99, 3.96], [4.19, 8.03, 0.29], [3.09, 8.37, 8.29], [7.41, 2.96, 6.74], [2.94, 8.08, 3.09], [5.84, 5.31, 8.03], [5.58, 8.32, 6.86], [6.52, 7.58, 2.14], [2.31, 6.55, 5.87], [3.89, 3.9, 2.06], [9.21, 0.46, 3.63], [10.3, 4.83, 9.66], [5.41, 9.51, 3.95], [5.1, 0.59, 10.53], [0.72, 8.37, 6.38], [3.44, 3.66, 6.85], [1.22, 10.15, 4.2], [8.59, 5.77, 7.02], [5.22, 3.52, 4.7], [7.72, 0.89, 9.17], [1.21, 1.72, 7.81], [6.81, 1.35, 4.15], [10.34, 1.98, 10.29], [1.36, 10.24, 10.24], [10.22, 2.67, 5.4], [10.34, 5.59, 4.66], [7.16, 6.99, 10.38], [1.66, 1.69, 2.01], [8.88, 5.49, 1.92], [3.64, 10.42, 1.64]]}}, "density": {"method": "The volume that VASP's r²SCAN+rVV10 gave after the learned potential's quench.", "known_error": "It was 4% from the measured density (root mean square) in 45 oxide glasses and dense films.", "g_per_cm3": 2.79}, "thermal_conductivity": {"method": "Calculated by the harmonic theory of Allen and Feldman, in r²SCAN+rVV10 without spin, by our plane-wave PAW DFT code. That relaxed the cell's atoms again at its volume, to 0.003 eV/Å, and found its force constants by perturbation theory, at 500 eV and Γ. They were interpolated to 4×4×4 wavevectors, with the long-ranged forces of the Born charges. A mode's diffusivity sums its couplings to the others by the heat flux, and we gave that sum's delta function a Gaussian's standard deviation of 1.7 meV, which is four spacings of the lower half of the modes. The modes have Bose–Einstein statistics, and the structure is frozen at every temperature. Anharmonicity, the long free paths of sound waves, any electrons' heat and a film's interfaces are left out.", "known_error": "It usually reads low, and it failed its check on films. For about 55 bulk oxide glasses at room temperature, it gave a median 0.8 of the measured value, and 0.65 to 1.1 for eight in ten. About a quarter of those were measured as diffusivities, which we multiplied by our own heat capacities. For 19 oxide and nitride films the median was 0.8 too, but that range was 0.5 to 1.6, and it predicted the changes between one laboratory's films no better than assuming none. In–Zn and In–Ga–Zn oxides read 0.45 to 0.75, and no oxide of Hf or Zr could be checked. Other temperatures are nearly unchecked, and the cold values can be much lower still, as Si₃N₄'s was at 100 K.", "at_300_k_w_per_m_k": 1.12, "along_x_y_and_z_at_300_k_w_per_m_k": [1.02, 1.06, 1.26], "by_temperature_w_per_m_k": {"100 K": 0.456, "150 K": 0.699, "200 K": 0.879, "250 K": 1.01, "300 K": 1.12, "400 K": 1.26, "500 K": 1.34, "600 K": 1.4}}, "dielectric_response": {"method": "Perturbation theory in r²SCAN+rVV10 by our DFT code, on a shifted 2×2×2 mesh, with the ions' part from the harmonic modes at Γ. One soft mode can dominate that part in a cell.", "known_error": "These weren't themselves checked against measurements. In 356 oxide cells both constants were a median 2% above those of a method in VASP, whose static constant erred by about 25% against measured oxides. That one was 1.6 to 1.8 times too high for five of nine films with much La or Zr, and only 0.4 to 0.6 of the four highest measured constants, those of Nb₂O₅, SrTa₂O₆, LaLuO₃ and a bismuth borate.", "electronic_dielectric_constant": 3.04, "static_dielectric_constant": 6.82, "mean_born_charges_e": {"B": 1.98, "Ca": 2.36, "N": -2.18, "O": -1.83, "Si": 3.28}}, "run_times": ["r²SCAN+rVV10 relaxation, perturbation theory with a field and Allen–Feldman sums in our DFT code (99 atoms): 376 s on 16 vCPUs (AMD EPYC)."]}